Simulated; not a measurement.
{"title": "The residual resistivity of TiSi2 (C54) with S on sites of Si, 11.9 for each 100 of all its sites, which is 18% of its Si sites", "composition, at.%": {"Ti": 33.3, "Si": 54.8, "S": 11.9}, "the perfect crystal": "TiSi2 (C54), Fddd (70)", "series": ["The residual resistivity of TiSi2 (C54) with S on sites of Si", "The residual resistivity of TiSi2 (C54) with defects, about 12 for each 100 of all the crystal's sites", "The residual resistivity of silicides with S on sites of Si, about 12 for each 100 of all the crystal's sites"], "method": "The Kubo–Greenwood formula, summed by our own script on the levels and velocities of plane-wave PAW DFT in VASP 6.6.1, in r²SCAN, PBEsol and LDA, all on structures that PBEsol relaxed at 400 eV on 2×2×2 k-points. Each method has one self-consistent run on each cell, on 8 other inequivalent k-points, at 400 eV, with a Gaussian smearing of 0.1 eV and the PBE PAW datasets Si, S and Ti_pv. The runs have no spin, and no moments were tried. A periodic cell conducts perfectly by itself, so each one's conductivity, as a mean over directions, was summed with an added scattering rate η of 0.1 to 0.5 eV (a Lorentzian's half width), and fitted to 1/(ρ + aη) + cη. The result is the cells' mean ρ, and the extrapolation is our own. The atoms are at rest, so it leaves out phonons, as well as grain boundaries, surfaces, spin–orbit coupling and localisation beyond the cell.", "structures found by": "Three supercells of different shapes each had 70 Ti and 140 Si sites. In each, 25 random Si atoms were replaced by S. Each cell was shaken and relaxed on the learned potential PET-MAD, and PBEsol then relaxed its atoms and its cell. The disorder is frozen in, and wasn't annealed. We didn't calculate whether the crystal would hold so much, or would hold it in this form, so a real film may instead have other defects, clusters or a second phase.", "our tests": "We compared about 680 of our results with about 3 defects for each 100 sites, in PBEsol, with the dilute limit by another method and program, which they needn't match exactly. In hosts with ample carriers, about 530 defects with no spin gave a median of 0.99 times that limit, with four fifths between 0.78 and 1.22 times, and all between 0.3 and 2.5. Another 70 weak scatterers, whose limit is under 5 µΩ·cm, gave 0.8 to 2.3 times, and 34 that were run with spin 0.2 to 1.9. In semimetals and other hosts with few carriers, 46 gave 0.1 to 3.3 times. That leaves out the cases that we call unresolved and ten whose guests lay in another place, and no larger amount was compared. The functionals share these errors, so their spread is no bound on them.", "lab check": "This method narrowly passed its lab check on crystals. r²SCAN (or PBEsol, for three with moments) was off by a factor of 1.32 on average, where our limit for passing is 1.35, against the measured residual resistivities of 21 crystals with 2 to 26% of vacancies or solutes. It gave 0.6 to 1.3 times the measured value, but 3.5 times for one nitride whose perfect crystal is unstable. It put in the right order all ten pairs that differ only in amount, and whose measured values differ by over 20%. None had interstitials or exchanged atoms, and none was of NiAl, TiN, Ru, Mo, Rh or Ir.", "results": {"r²SCAN": {"the residual resistivity, in µΩ·cm": 93.3, "the same from each cell alone, µΩ·cm": [80.4, 102, 97.3], "the same from η of 0.2 to 0.6 eV, µΩ·cm": 98.8, "the same for the perfect crystal, which should give zero, µΩ·cm": 1.1, "states at the Fermi level, per eV and atom": 0.37, "the perfect crystal's states there": 0.36}, "PBEsol": {"the residual resistivity, in µΩ·cm": 90.8, "the same from each cell alone, µΩ·cm": [76.9, 99.6, 95.9], "the same from η of 0.2 to 0.6 eV, µΩ·cm": 96.1, "the same for the perfect crystal, which should give zero, µΩ·cm": 1.4, "states at the Fermi level, per eV and atom": 0.4, "the perfect crystal's states there": 0.39}, "LDA": {"the residual resistivity, in µΩ·cm": 91.0, "the same from each cell alone, µΩ·cm": [77.0, 100, 96.0], "the same from η of 0.2 to 0.6 eV, µΩ·cm": 96.4, "the same for the perfect crystal, which should give zero, µΩ·cm": 1.4, "states at the Fermi level, per eV and atom": 0.4, "the perfect crystal's states there": 0.4}}, "the methods' range, as % of their mean": 3, "the resistivity over the number of defects for each 100 of all the sites, µΩ·cm": {"r²SCAN": 7.8, "PBEsol": 7.6, "LDA": 7.6}, "each element's rough share of the states at the Fermi level within the atoms' spheres, in r²SCAN, %": {"Ti": 77, "Si": 17, "S": 6}, "the relaxed cells, in PBEsol": {"density, g/cm³": 4.24, "the perfect crystal's density, g/cm³": 4.18, "swelling over the perfect crystal with as many sites, % by volume (unsure by 0.5 points or more)": -0.1, "the largest principal strain of any cell against the perfect crystal, at equal volumes, % (unsure by up to 2 points)": 1.1, "rms move of the atoms from their sites, Å": 0.1, "shortest and typical distance from an atom of the first element to the nearest of the second, Å": {"S–S": [2.68, 2.92], "S–Ti": [2.4, 2.49], "S–Si": [2.36, 2.49], "Ti–Ti": [2.98, 3.1], "Ti–Si": [2.48, 2.54], "Si–Si": [2.39, 2.46]}}, "the first cell": {"vectors, Å": [[-4.714, -12.329, 4.283], [4.708, 4.101, 12.816], [-11.763, 8.206, 4.268]], "atoms, Å": [["Si", -15.34, -3.39, 10.71], ["Si", -3.62, -9.02, 6.45], ["Si", -14.15, -2.81, 12.8], ["Si", -2.36, -5.34, 8.57], ["Si", -3.55, -3.42, 6.39], ["Si", -3.61, -0.81, 6.43], ["Si", -2.43, -2.77, 8.47], ["Si", -2.38, 2.85, 8.54], ["Si", -1.22, 3.36, 6.38], ["Si", 0.01, 1.33, 8.65], ["Si", -4.74, -5.45, 12.84], ["Si", -3.58, -4.89, 10.67], ["Si", -2.28, -6.9, 12.86], ["Si", -2.27, -1.24, 12.86], ["Si", -1.09, -0.73, 10.75], ["Si", 0.0, -2.87, 12.84], ["Si", 0.06, 2.75, 12.77], ["Si", 1.14, 0.78, 10.71], ["Si", 1.19, 3.41, 10.66], ["Si", 2.35, 1.3, 12.78], ["Si", -2.29, -5.45, 17.0], ["Si", -1.13, -7.45, 14.93], ["Si", -1.16, -4.85, 14.91], ["Si", -4.7, -10.95, 4.28], ["Si", -4.77, -5.46, 4.38], ["Si", 1.11, -3.4, 14.97], ["Si", -2.41, -6.96, 4.24], ["Si", -2.39, -1.35, 4.31], ["Si", -1.12, -3.32, 2.07], ["Si", -1.21, -0.74, 2.23], ["Si", -11.8, 5.41, 8.43], ["Si", -4.75, -9.54, 8.57], ["Si", -5.9, 0.68, 6.45], ["Si", -4.69, 1.22, 8.51], ["Si", -3.48, 4.82, 6.42], ["Si", -2.3, 5.37, 8.54], ["Si", -7.11, -1.31, 12.79], ["Si", -5.87, -3.36, 10.64], ["Si", -5.9, -0.85, 10.68], ["Si", -4.67, 2.85, 12.8], ["Si", -3.54, 3.44, 10.65], ["Si", -2.31, 1.35, 12.91], ["Si", -2.34, 6.92, 12.78], ["Si", -1.16, 4.82, 10.68], ["Si", -5.89, -4.89, 14.96], ["Si", 0.0, 5.41, 12.79], ["Si", -4.71, -1.36, 17.09], ["Si", -3.48, -3.43, 15.01], ["Si", -3.47, -0.83, 14.98], ["Si", -2.35, -2.78, 17.09], ["Si", -1.2, 0.73, 14.98], ["Si", -1.05, 3.31, 14.87], ["Si", -4.67, -2.83, 4.28], ["Si", -4.71, 2.8, 4.26], ["Si", -3.53, 0.65, 2.1], ["Si", -2.4, 1.24, 4.21], ["Si", -7.04, -5.44, 8.49], ["Si", -5.85, -7.43, 6.39], ["Si", -5.93, -4.78, 6.42], ["Si", -4.76, -6.92, 8.51], ["Si", -4.75, -1.35, 8.55], ["Si", -8.29, 4.91, 6.51], ["Si", -12.94, -4.83, 10.66], ["Si", -7.14, 5.44, 8.58], ["Si", -11.77, -1.34, 12.84], ["Si", -10.66, -3.32, 10.7], ["Si", -10.59, -0.84, 10.7], ["Si", -9.45, -2.75, 12.85], ["Si", -9.41, 2.82, 12.87], ["Si", -8.23, 3.35, 10.77], ["Si", -7.04, 1.28, 12.82], ["Si", -7.04, 6.77, 12.76], ["Si", -5.9, 4.84, 10.68], ["Si", -5.93, 7.43, 10.69], ["Si", -4.72, 5.39, 12.75], ["Si", -9.3, -1.3, 17.09], ["Si", -8.22, -3.4, 14.98], ["Si", -8.23, -0.88, 14.93], ["Si", -7.04, -2.81, 17.08], ["Si", -7.01, 2.8, 17.03], ["Si", -5.89, 3.33, 14.93], ["Si", -4.71, 1.25, 17.2], ["Si", -9.42, 2.76, 4.31], ["Si", -3.5, 7.47, 14.92], ["Si", -7.03, 1.34, 4.33], ["Si", -11.68, -5.38, 8.58], ["Si", -10.67, -7.43, 6.44], ["Si", -10.57, -4.83, 6.41], ["Si", -9.44, -6.93, 8.55], ["Si", -9.42, -1.34, 8.58], ["Si", -8.25, -3.38, 6.46], ["Si", -8.28, -0.71, 6.51], ["Si", -7.04, -2.77, 8.52], ["Si", -1.25, -4.83, 6.4], ["Si", -11.78, 1.3, 12.82], ["Si", -0.01, -1.25, 8.64], ["Si", -9.37, 5.32, 12.89], ["Si", 2.31, 2.82, 8.54], ["Si", -8.23, 8.97, 10.57], ["Si", -13.0, -0.87, 14.95], ["Si", 0.05, -5.42, 12.84], ["Si", -10.52, 3.37, 15.0], ["Si", -9.33, 1.26, 17.16], ["Si", -8.19, 4.73, 14.97], ["Si", -6.99, 5.36, 17.08], ["Si", -5.81, 8.99, 14.95], ["Si", -10.55, -0.73, 19.13], ["Si", -14.18, -1.32, 8.62], ["Si", -8.19, 0.65, 19.26], ["Si", -11.79, -2.81, 8.58], ["Si", -11.82, 2.83, 8.51], ["Si", -10.54, 0.77, 6.37], ["Si", -10.61, 3.36, 6.41], ["Si", -9.56, 1.28, 8.5], ["Si", -9.43, 6.9, 8.41], ["S", -1.25, 0.82, 6.46], ["S", -3.53, -7.34, 10.67], ["S", -1.18, -3.28, 10.68], ["S", 1.11, -0.83, 15.12], ["S", -5.85, 3.3, 6.29], ["S", -9.49, -5.33, 12.94], ["S", -8.21, -4.89, 10.57], ["S", -4.66, -2.89, 12.82], ["S", -3.5, 0.83, 10.7], ["S", -7.07, -1.23, 4.26], ["S", -8.23, -8.99, 6.39], ["S", -8.3, 0.87, 10.74], ["S", -5.84, 0.76, 14.91], ["S", -3.5, 4.94, 14.95], ["S", -7.12, 2.79, 8.69], ["S", -12.97, 0.79, 10.71], ["S", -10.64, 4.79, 10.71], ["S", -10.57, 7.49, 10.73], ["S", -7.0, 9.45, 12.79], ["S", -10.58, 0.8, 14.94], ["S", -9.36, 6.87, 17.09], ["S", -8.16, 7.39, 14.74], ["S", -7.08, 11.16, 17.02], ["S", -9.38, 5.33, 4.22], ["S", -12.94, -0.83, 6.43], ["Ti", -1.17, -6.18, 10.7], ["Ti", -2.37, -8.18, 8.58], ["Ti", -1.25, 2.03, 10.7], ["Ti", -2.35, 0.0, 8.58], ["Ti", -3.53, -6.17, 14.94], ["Ti", 0.03, 4.12, 8.46], ["Ti", -1.14, -2.05, 14.98], ["Ti", -2.37, -4.09, 12.73], ["Ti", -3.51, -2.12, 2.13], ["Ti", 0.12, -0.09, 12.92], ["Ti", -5.95, -10.26, 6.4], ["Ti", 2.44, 4.09, 12.79], ["Ti", -3.48, -6.21, 6.44], ["Ti", -4.71, -8.2, 4.28], ["Ti", -1.08, -2.03, 6.43], ["Ti", -2.37, -4.13, 4.21], ["Ti", 1.12, 1.9, 6.42], ["Ti", -0.02, -0.02, 4.43], ["Ti", -3.57, 6.17, 10.62], ["Ti", -4.82, 4.02, 8.48], ["Ti", -5.84, -2.08, 14.86], ["Ti", -7.13, -4.17, 12.76], ["Ti", -3.55, 2.05, 15.03], ["Ti", -4.68, -0.01, 12.8], ["Ti", -1.19, 6.13, 14.94], ["Ti", -2.38, 4.12, 12.86], ["Ti", -8.26, -6.24, 6.42], ["Ti", -4.69, -4.15, 17.16], ["Ti", -5.93, -2.03, 6.33], ["Ti", -7.07, -4.07, 4.28], ["Ti", -3.52, 2.02, 6.41], ["Ti", -4.77, 0.0, 4.27], ["Ti", -5.88, -6.17, 10.68], ["Ti", -7.12, -8.25, 8.49], ["Ti", -3.5, -2.08, 10.76], ["Ti", -4.71, -4.14, 8.54], ["Ti", -10.62, -2.09, 15.02], ["Ti", -11.76, -4.18, 12.81], ["Ti", -8.22, 1.96, 14.96], ["Ti", -9.41, 0.05, 12.82], ["Ti", -5.85, 6.15, 14.95], ["Ti", -7.05, 4.07, 12.82], ["Ti", -8.25, -2.07, 19.29], ["Ti", -4.75, 8.2, 12.8], ["Ti", -10.65, -2.01, 6.45], ["Ti", -7.01, 0.03, 17.01], ["Ti", -8.17, 2.13, 6.5], ["Ti", -4.62, 4.06, 17.02], ["Ti", -5.79, 6.18, 6.5], ["Ti", -7.13, 4.12, 4.33], ["Ti", -8.24, -2.16, 10.69], ["Ti", -9.4, -4.11, 8.6], ["Ti", -5.89, 2.01, 10.67], ["Ti", -7.11, 0.1, 8.67], ["Ti", 1.26, -2.03, 10.73], ["Ti", -0.01, -4.09, 8.58], ["Ti", -8.15, 10.21, 14.91], ["Ti", -9.38, 8.2, 12.78], ["Ti", -10.52, 2.07, 19.23], ["Ti", -11.73, -0.03, 16.99], ["Ti", -13.02, 2.06, 6.37], ["Ti", -9.36, 4.12, 17.17], ["Ti", -10.6, 6.16, 6.2], ["Ti", -7.12, 8.1, 16.98], ["Ti", -12.97, -2.01, 10.71], ["Ti", -14.17, -4.17, 8.54], ["Ti", -10.6, 2.1, 10.7], ["Ti", -11.84, -0.01, 8.56], ["Ti", -8.38, 6.16, 10.67], ["Ti", -9.44, 4.08, 8.66]]}, "run_times": ["relaxations with the learned potential PET-MAD, and not DFT, 4 runs (210 atoms): 32 to 42 s each on 4 vCPUs (AMD EPYC, Intel Xeon).", "PBEsol relaxation, in VASP, 4 runs (210 atoms): 601 to 2,597 s each on 32 vCPUs (AMD EPYC, Intel Xeon).", "r²SCAN single point with optical matrix elements, in VASP, 6 runs (210 atoms): 2,360 to 5,389 s each on 32 vCPUs (AMD EPYC, Intel Xeon).", "PBEsol single point with optical matrix elements, in VASP, 6 runs (210 atoms): 1,251 to 2,768 s each on 32 vCPUs (AMD EPYC, Intel Xeon).", "LDA single point with optical matrix elements, in VASP, 6 runs (210 atoms): 875 to 2,540 s each on 32 vCPUs (AMD EPYC, Intel Xeon)."]}